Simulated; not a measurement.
{"formula": "SrMgNiH4", "space_group": "P2_13", "property": "Seebeck coefficient against doping and temperature", "of": {"carriers": "electrons"}, "method": {"name": "Boltzmann equation at a constant relaxation time, on HSE06's bands with spin–orbit coupling, as our own script fitted them to its levels and r²SCAN's", "program": "The DFT code and BoltzTraP2 26.3.1", "known_error": "In our only tests with gaps over 1 eV in r²SCAN, on three oxides and TiCoSb, whose gaps reach 2.2 eV, it fell short of all 14 measured coefficients, typically by a third."}, "notes": ["BoltzTraP2 interpolated the bands from 148 k-points that symmetry leaves distinct, and misses further points near the edges by about 3 meV.", "Each mass is that of one parabolic band with as many electrons and the same conductivity or Seebeck coefficient.", "While one sign of carrier conducts, the coefficient depends on how the relaxation time changes with energy, and not on its length. The second set of values has scattering in proportion to the density of states, which in doped crystals missed measurements by more, nearly always falling short, and sometimes had the wrong sign.", "Doping only moves the Fermi level in the static crystal's bands, which is crude at 10²¹ per cm³. Phonon drag and polarons are left out, and whether the crystal can be so doped or so heated isn't calculated.", "The remaining notes are on the crystal's structure and ground state.", "The gap in r²SCAN is typically 20 to 30% too narrow, by our tests."], "caution": "Some of these results are doubtful; see the notes after them.", "structure": {"cell": {"a": 6.873}, "sites": [["Sr", "4a", 0.337, 0.337, 0.337], ["Mg", "4a", 0.652, 0.652, 0.652], ["Ni", "4a", 0.0612, 0.0612, 0.0612], ["H", "4a", 0.9279, 0.9279, 0.9279], ["H", "12b", 0.0398, 0.5816, 0.2337]], "relaxed_in": "r²SCAN", "starting_structure": "a measured one, of the deuterated compound, from the Crystallography Open Database"}, "values": {"net_doping_per_cm3": [1e+18, 1e+19, 1e+20, 1e+21], "seebeck_coefficient_microvolt_per_K": {"300 K": [-699, -501, -304, -121], "600 K": [-766, -568, -370, -174], "900 K": [-797, -599, -401, -202]}, "seebeck_coefficient_with_scattering_by_density_of_states_microvolt_per_K": {"300 K": [-659, -461, -265, -88], "600 K": [-735, -537, -339, -149], "900 K": [-776, -578, -380, -185]}, "conductivity_over_relaxation_time_1e18_per_ohm_m_s": {"300 K": [0.025, 0.25, 2.5, 23], "600 K": [0.02, 0.2, 2.0, 19], "900 K": [0.017, 0.17, 1.7, 16]}, "fermi_level_above_the_conduction_band_bottom_eV": {"300 K": [-0.15, -0.09, -0.03, 0.05], "600 K": [-0.36, -0.24, -0.12, 0.02], "900 K": [-0.58, -0.4, -0.22, -0.02]}, "conductivity_mass_in_electron_masses": {"300 K": [1.1, 1.1, 1.1, 1.2], "600 K": [1.4, 1.4, 1.4, 1.5], "900 K": [1.7, 1.7, 1.7, 1.8]}, "seebeck_mass_in_electron_masses": {"300 K": [4.9, 4.9, 4.9, 4.5], "600 K": [4.1, 4.1, 4.1, 3.8], "900 K": [3.5, 3.5, 3.5, 3.3]}, "highest_power_factor_over_relaxation_time_1e10_W_per_m_K2_s": {"300 K": 35, "600 K": 57, "900 K": 64}, "doping_at_that_power_factor_per_cm3": {"300 K": 6e+20, "600 K": 9e+20, "900 K": 1e+21}, "seebeck_coefficient_at_that_power_factor_microvolt_per_K": {"300 K": -163, "600 K": -184, "900 K": -202}, "gap_of_these_bands_eV": 2.79}, "ground_state": {"method": "r²SCAN", "program": "dft", "energy_above_hull_meV_per_atom": 0, "magnetic_order": "none"}, "notes_on_the_results": {"notes": ["The bands are r²SCAN's, corrected by a fit to HSE06's own levels at 34 k-points. Near the edges the fit misses a point that is left out of it by about 3 meV, on average.", "The bands have a gap of 2.79 eV, against a gap of 2.11 eV in r²SCAN with spin–orbit coupling.", "Within 0.3 eV of their bottom, the conduction bands have minima at X (3 valleys, shared by 2 bands) and at Γ (one valley, shared by 2 bands, 0.10 eV higher). Valleys with a barrier of under 15 meV between them count as one.", "The highest power factor is sought among the dopings of 10¹⁷ to 10²¹ per cm³ that give the coefficient the carriers' own sign, and leave the Fermi level within 0.5 eV of the gap. At 900 K it is still rising at one of those limits."]}, "run_times": {"this_property": ["r²SCAN+SOC single point with band energies, 7 runs (28 atoms, 32 k-points): from 13 s (bands at 4 k-points) to 72 s (bands at 34 k-points) on 16 vCPUs, summing to 4.5 min.", "Gaussian-process model of a hybrid's correction to the bands, 3 runs: 2 to 3 s each on 4 vCPUs (Intel Xeon), summing to 7 s.", "HSE06+SOC single point with band energies, 5 runs (28 atoms, 3×3×3 k-mesh, bands at 6 k-points, light settings): 99 s to 1.9 min each on 32 vCPUs (AMD EPYC), summing to 8.9 min.", "BoltzTraP2, band interpolation and Boltzmann transport (28 atoms, 40 bands, 148 irreducible k-points): 9 s on 4 vCPUs (Intel Xeon).", "BoltzTraP2, band interpolation and search for valleys (28 atoms, 40 bands, 148 irreducible k-points): 3 s on 4 vCPUs (Intel Xeon).", "Together these used 6.0 vCPU-hours."]}}